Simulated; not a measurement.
{"formula": "Mg5Pd6Si", "space_group": "Cmmm", "property": "surface energy and work function", "of": {"face": "(0 2 1)", "termination": "half a plane of Mg, with Pd at 0.24 Å beneath it as cut"}, "method": {"name": "r²SCAN on a slab", "program": "dft", "known_error": "In our r²SCAN tests, work functions were 0.2 eV too low on average and up to 0.7 (37 faces of 16 crystals), and five elements' mean surface energies within 21% of measurement; compounds' are untested."}, "notes": ["The surface stress is rough: in our test on one face of a metal, it went from 0.8 to 1.9 N/m with the mesh and the thickness.", "The cut leaves half of one plane on each side, and a face that ends in a whole plane can have very different values.", "The slab is bare and stoichiometric. A learned potential (PET-OMat) chose its cut and starting positions, from which r²SCAN relaxed it. A reconstruction may have been missed, and no other thickness was tried."], "structure": {"cell": {"a": 4.459, "b": 13.365, "c": 6.158}, "sites": [["Mg", "2a", 0, 0, 0], ["Mg", "4i", 0, 0.3305, 0], ["Mg", "4j", 0, 0.3287, 0.5], ["Pd", "4l", 0, 0.5, 0.2667], ["Pd", "8n", 0, 0.1563, 0.2605], ["Si", "2d", 0, 0, 0.5]], "relaxed_in": "r²SCAN", "starting_structure": "a calculated one from the Alexandria database", "slab": {"atoms": 72, "thickness_A": 13.6, "surface_cell": {"a": 4.46, "b": 18.17, "gamma": 90.0}}}, "values": {"surface_energy_J_per_m2": 1.39, "work_function_eV": 3.71, "tensile_surface_stress_averaged_over_directions_N_per_m": 1.8, "outer_atoms_move_out_from_slab_middle_A": {"Mg": -0.15}}, "ground_state": {"method": "r²SCAN", "program": "dft", "energy_above_hull_meV_per_atom": 10, "magnetic_order": "none"}, "notes_on_the_results": {"notes": ["The cut breaks 29.6 Mg–Pd (2.63 to 2.80 Å), 17.3 Pd–Pd (2.95 to 3.28 Å), 14.8 Mg–Mg (3.07 to 3.18 Å) and 4.9 Pd–Si (2.56 Å) bonds per nm², besides 2.5 Mg–Si (3.08 Å) contacts, for the two new faces together.", "Another cut of this face gives 1.31 J/m², as the mean of its two sides.", "Another cut of this face gives 1.34 J/m², as the mean of its two sides."]}, "run_times": {"this_property": ["The learned potential PET-OMat, first guess at the structure, which DFT may not use (12 atoms): 8 s on 4 vCPUs (AMD EPYC).", "The learned potential PET-OMat, screening and relaxations of candidate slabs, 3 runs (at most 112 atoms): from 52 s (1 face) to 4.3 min (14 faces) on 16 vCPUs, summing to 6.1 min.", "r²SCAN relaxation in a fixed cell, 6 runs (cell with vacuum): from 36 s (48 atoms, 30 k-points, 5 steps) to 5.3 min (72 atoms, 20 k-points, 4 steps) on 16 vCPUs, summing to 12 min.", "r²SCAN single point, 12 runs: from 27 s (12 atoms, 1,144 k-points) to 6.3 min (72 atoms, 42 k-points, cell with vacuum) on 16 vCPUs, summing to 18 min.", "Together these used 9.8 vCPU-hours.", "These runs were for 6 cuts of its faces together."]}}